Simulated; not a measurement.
{"material": "amorphous SiO₂/largely crystalline HfO₂ with an oxide layer of 75% Dy and 25% Nb", "family": "dipole layers between amorphous silica and largely crystalline hafnia", "design": {"dopant": "Dy", "codopant": "Nb", "share": 25}, "added_cations_1e14_per_cm2": {"Dy": 5.44, "Nb": 1.81}, "method": "Learned potentials made this structure. NEP89 quenched the two films, and PET-MAD relaxed them, and then, with every mass set to 25 u, melted the middle of the stack at 5000 K, held it at 3200 K for 4.5 ps, cooled it to 1400 K in 9 ps and then to 100 K, and relaxed it. r²SCAN in our DFT code at 500 eV (PAW, Γ point, dipole correction) then relaxed it for up to 12 steps, towards 0.12 eV/Å. Atoms tagged 0 stayed where the potentials put them, and those tagged 2 moved as one body. The undoped stacks' and crystalline oxides' values were calculated beforehand in our DFT code, with the same PAW files. A threshold shift is the vacuum step of a blank, which is the same stack with a layer of HfO₂, less this stack's. The learned potential is poor for open 4f shells, so it melted Y in place of Dy, and only the DFT relaxation tells the two apart. There Dy is trivalent, with its 4f electrons held in the core, so their levels are left out of the gap.", "check_against_measurements": "This method missed its check: for six elements, differences between mean shifts were 0.32 V off, where 0.25 was allowed and predicting no change gives 0.44. That supports a large change's direction, and not its size. The other quantities are unchecked. Measured with Dy alone, in other stacks: about −0.25 V from a 1 nm cap, of which an unknown share reached the interface (Van Elshocht et al., Journal of Vacuum Science and Technology B 27, 209, 2009). No measured shift was compared for Nb.", "limits": "There is no silicon channel, gate metal or fixed charge, and the layer was put at the interface by hand. The potentials have no explicit long-range electrostatics. PET-MAD's energies favour large dipoles more than r²SCAN's do, so it probably exaggerates differences between layers. The slab's free faces can set its gap. The melt's height is fixed by an assumed volume for each oxide, which the added thickness mostly repeats.", "note": "This is one small glass. Its step scatters from glass to glass by 0.6 to 1.2 V, depending on the layer, so only the mean of many is a prediction. A state's shares are as our DFT code divides it among the atoms, and another division would give other shares.", "caution": "Some of these results are doubtful; see the notes after them.", "zero_of_the_shifts": "The blank only adds HfO₂ to HfO₂, which should shift nothing, yet its vacuum step lies 0.26 ± 0.05 V from that of the stack with no layer, for an unknown cause. So the zero of these shifts is unsure by about that much, and those from the blank were mostly more negative than the measured ones.", "threshold_shift_of_all_cells_V": {"mean": -0.32, "standard_error": 0.066, "cells": 128, "mean_from_the_stack_with_no_layer": -0.056}, "r2SCAN": {"vacuum_step_hafnia_less_silica_eV": -1.413, "slab_gap_eV": 3.59, "highest_filled_state_shares": {"Si": 0.0, "O": 0.96, "Hf": 0.04, "Dy": 0.0, "Nb": 0.0}, "lowest_empty_state_shares": {"Si": 0.0, "O": 0.35, "Hf": 0.04, "Dy": 0.02, "Nb": 0.59}, "threshold_shift_V": -0.989, "largest_force_left_eV_per_angstrom": 0.103, "dopants": {"Dy": {"effective_coordination_number": 5.42, "oxygen_bond_angstrom": 2.275, "share_of_its_oxygens_on_Si": 0.5, "share_of_its_oxygens_on_Hf": 0.47}, "Nb": {"effective_coordination_number": 4.27, "oxygen_bond_angstrom": 1.871, "share_of_its_oxygens_on_Si": 0.25, "share_of_its_oxygens_on_Hf": 0.38}}, "Si_O_Si_bridges": 41, "oxygens_on_one_Si": 14, "O_O_bonds": 0}, "structure_from_the_learned_potentials": {"cell_angstrom": [10.5, 10.5, 29.0], "elements": "Si O O O O O Si Si Si O O Si O O O O Si O Si O O Si Si O O O Si O O Si O O Si Si O Si O Si O O Si Si Si O O O O O Si O O O O O O O O O Si O O O Si O Si O Si O O O Si O Hf Hf Hf O O O O O O O O O O O O Hf Hf Hf O O Hf Hf Hf O Hf Hf O Hf Hf O O O O O Hf O O O Hf Hf O Hf O O O Hf O Hf O O O O O O O O Hf O O O O O O Hf Hf Hf O Hf O O O O Dy Dy Dy O O O O O O O O Nb O Nb Dy O O O O Dy Dy O", "tags": "1110001011101001010110000001010001111000110010010101001010110110100101012222112221122111111211222121212111221111211122122111122222122121222111221111111111111111111111", "positions_angstrom": [[9.331, 5.04, 11.422], [9.007, 5.439, 9.847], [5.096, 9.871, 10.167], [1.648, 9.165, 5.544], [3.771, 7.743, 5.166], [7.476, 1.032, 5.807], [3.223, 2.415, 12.342], [8.667, 5.42, 8.22], [4.294, 8.652, 16.805], [1.974, 1.433, 11.995], [5.944, 4.216, 10.403], [5.131, 8.196, 5.953], [7.915, 1.314, 13.613], [7.151, 5.95, 8.1], [3.136, 3.356, 7.109], [6.707, 6.736, 11.311], [9.757, 3.975, 6.197], [9.742, 6.003, 12.695], [4.71, 3.02, 7.081], [4.338, 2.223, 11.176], [1.958, 4.234, 9.356], [0.182, 9.459, 6.16], [2.316, 7.725, 5.862], [6.136, 0.165, 7.829], [9.752, 8.157, 5.822], [8.655, 4.036, 7.386], [6.038, 0.501, 6.269], [2.55, 9.58, 11.16], [9.465, 2.635, 5.392], [1.601, 4.607, 10.902], [4.958, 1.707, 6.143], [1.26, 6.576, 5.443], [10.224, 6.617, 6.007], [3.989, 8.901, 10.823], [2.899, 8.173, 16.176], [5.495, 2.683, 10.157], [1.322, 6.649, 14.287], [5.891, 5.716, 7.111], [1.317, 1.88, 8.41], [0.708, 3.971, 6.914], [6.445, 0.017, 9.429], [6.49, 5.135, 11.588], [0.189, 0.71, 8.569], [9.818, 6.382, 7.579], [7.185, 9.176, 12.507], [0.458, 9.828, 7.736], [9.933, 0.17, 5.444], [6.627, 1.506, 10.212], [9.016, 1.282, 6.16], [2.615, 3.939, 12.058], [6.062, 6.858, 5.937], [0.222, 0.382, 10.171], [9.345, 1.273, 7.781], [4.539, 5.926, 8.002], [3.683, 7.664, 9.83], [2.402, 7.455, 7.472], [0.137, 10.024, 12.49], [9.585, 5.311, 5.269], [1.264, 0.058, 11.497], [6.56, 7.189, 13.922], [4.741, 8.423, 7.524], [4.637, 8.142, 12.19], [10.322, 5.946, 14.256], [5.104, 2.772, 8.625], [6.31, 7.877, 12.434], [5.697, 9.625, 5.446], [1.774, 3.389, 7.98], [0.101, 4.033, 11.237], [5.662, 4.224, 6.511], [5.384, 5.127, 12.774], [3.788, 7.325, 8.279], [7.816, 9.838, 9.835], [4.316, 4.485, 23.394], [7.816, 9.738, 23.413], [6.066, 1.821, 22.298], [7.816, 0.706, 22.02], [4.529, 7.494, 18.04], [4.142, 9.983, 17.819], [6.068, 8.443, 23.782], [4.317, 3.232, 21.81], [7.82, 8.487, 21.827], [9.549, 9.816, 19.522], [9.441, 9.655, 16.17], [6.064, 5.632, 23.827], [6.063, 0.387, 23.834], [2.361, 4.328, 16.349], [4.296, 2.044, 18.122], [0.852, 8.657, 19.601], [4.22, 8.712, 19.759], [6.174, 5.945, 18.507], [6.084, 7.311, 20.124], [4.316, 0.705, 22.012], [9.511, 5.978, 18.63], [0.703, 3.365, 19.742], [4.316, 9.739, 23.409], [0.816, 0.706, 22.013], [0.816, 4.487, 23.4], [7.877, 3.328, 19.736], [4.318, 8.485, 21.826], [6.103, 0.862, 18.342], [7.814, 4.485, 23.398], [7.879, 4.778, 18.22], [2.566, 0.389, 23.83], [0.57, 1.976, 18.192], [7.549, 9.907, 17.861], [7.932, 7.358, 18.186], [2.568, 7.075, 22.307], [9.562, 3.193, 23.773], [6.508, 6.228, 16.39], [9.558, 2.146, 20.266], [4.304, 3.482, 19.653], [2.431, 0.879, 18.3], [9.569, 8.446, 23.783], [7.766, 8.76, 19.67], [0.336, 4.55, 17.914], [0.979, 9.92, 17.823], [7.817, 5.961, 22.014], [9.565, 1.824, 22.302], [9.479, 6.962, 15.263], [9.568, 7.076, 22.308], [2.568, 5.634, 23.828], [2.544, 9.886, 19.83], [6.075, 4.55, 19.993], [9.608, 7.355, 20.172], [2.5, 2.037, 20.062], [2.567, 3.194, 23.765], [0.811, 3.233, 21.816], [9.567, 0.388, 23.834], [2.566, 1.822, 22.296], [7.816, 3.233, 21.813], [9.588, 4.657, 20.12], [9.566, 5.634, 23.828], [0.818, 5.958, 22.014], [0.629, 7.266, 17.986], [0.816, 8.484, 21.826], [9.478, 0.42, 17.749], [0.816, 9.74, 23.409], [6.067, 7.076, 22.306], [6.065, 3.191, 23.767], [0.714, 3.252, 16.363], [4.285, 5.276, 15.015], [2.502, 4.507, 19.604], [4.317, 5.958, 22.009], [2.566, 8.446, 23.78], [3.99, 2.922, 15.915], [8.595, 0.034, 11.75], [3.082, 6.058, 13.063], [7.036, 3.879, 14.875], [10.398, 4.43, 14.872], [4.589, 4.752, 17.973], [1.868, 6.122, 11.312], [2.214, 1.723, 16.345], [5.577, 8.87, 15.922], [3.78, 2.395, 13.826], [9.386, 1.984, 16.087], [6.052, 5.505, 14.744], [2.57, 7.362, 20.05], [7.711, 2.128, 15.192], [0.714, 8.368, 15.96], [6.236, 1.495, 16.169], [6.043, 2.042, 20.078], [5.964, 9.866, 19.796], [7.89, 1.86, 18.302], [7.647, 8.278, 16.035], [2.609, 5.873, 17.906], [7.916, 4.435, 11.981]]}, "structure_after_r2SCAN": {"cell_angstrom": [10.5, 10.5, 29.0], "elements": "Si O O O O O Si Si Si O O Si O O O O Si O Si O O Si Si O O O Si O O Si O O Si Si O Si O Si O O Si Si Si O O O O O Si O O O O O O O O O Si O O O Si O Si O Si O O O Si O Hf Hf Hf O O O O O O O O O O O O Hf Hf Hf O O Hf Hf Hf O Hf Hf O Hf Hf O O O O O Hf O O O Hf Hf O Hf O O O Hf O Hf O O O O O O O O Hf O O O O O O Hf Hf Hf O Hf O O O O Dy Dy Dy O O O O O O O O Nb O Nb Dy O O O O Dy Dy O", "tags": "1110001011101001010110000001010001111000110010010101001010110110100101012222112221122111111211222121212111221111211122122111122222122121222111221111111111111111111111", "positions_angstrom": [[9.259, 5.089, 11.379], [8.978, 5.442, 9.817], [5.077, 9.917, 10.128], [1.648, 9.165, 5.544], [3.771, 7.743, 5.166], [7.476, 1.032, 5.807], [3.19, 2.487, 12.2], [8.667, 5.42, 8.22], [4.07, 8.625, 16.293], [1.935, 1.515, 11.838], [6.084, 4.224, 10.242], [5.131, 8.196, 5.953], [7.712, 1.374, 13.246], [7.151, 5.95, 8.1], [3.136, 3.356, 7.109], [6.654, 6.837, 11.064], [9.757, 3.975, 6.197], [9.637, 6.207, 12.492], [4.71, 3.02, 7.081], [4.324, 2.332, 11.062], [1.898, 4.235, 9.35], [0.182, 9.459, 6.16], [2.316, 7.725, 5.862], [6.136, 0.165, 7.829], [9.752, 8.157, 5.822], [8.655, 4.036, 7.386], [6.038, 0.501, 6.269], [2.547, 9.608, 11.158], [9.465, 2.635, 5.392], [1.509, 4.631, 10.875], [4.958, 1.707, 6.143], [1.26, 6.576, 5.443], [10.224, 6.617, 6.007], [3.982, 8.95, 10.786], [2.694, 8.231, 15.588], [5.558, 2.705, 10.121], [1.14, 6.642, 14.111], [5.891, 5.716, 7.111], [1.317, 1.88, 8.41], [0.708, 3.971, 6.914], [6.449, 0.024, 9.412], [6.449, 5.248, 11.398], [0.189, 0.71, 8.569], [9.818, 6.382, 7.579], [7.23, 9.161, 12.484], [0.458, 9.828, 7.736], [9.933, 0.17, 5.444], [6.656, 1.502, 10.198], [9.016, 1.282, 6.16], [2.55, 4.01, 12.015], [6.062, 6.858, 5.937], [0.196, 0.358, 10.164], [9.345, 1.273, 7.781], [4.539, 5.926, 8.002], [3.67, 7.69, 9.824], [2.402, 7.455, 7.472], [0.175, 10.055, 12.517], [9.585, 5.311, 5.269], [1.261, 0.088, 11.477], [6.621, 7.07, 13.666], [4.741, 8.423, 7.524], [4.649, 8.208, 12.136], [10.148, 5.96, 14.043], [5.104, 2.772, 8.625], [6.318, 7.895, 12.285], [5.697, 9.625, 5.446], [1.774, 3.389, 7.98], [0.016, 4.055, 11.258], [5.662, 4.224, 6.511], [5.224, 5.241, 12.463], [3.788, 7.325, 8.279], [7.803, 9.802, 9.796], [4.05, 4.413, 22.884], [7.55, 9.666, 22.902], [5.799, 1.749, 21.787], [7.55, 0.634, 21.51], [4.237, 7.437, 17.515], [3.909, 9.927, 17.339], [5.801, 8.371, 23.272], [4.051, 3.16, 21.299], [7.553, 8.415, 21.317], [9.316, 9.753, 19.069], [9.183, 9.708, 15.704], [5.797, 5.56, 23.317], [5.796, 0.314, 23.323], [2.118, 4.293, 15.867], [4.064, 1.972, 17.694], [0.607, 8.6, 19.125], [3.96, 8.645, 19.256], [5.91, 5.893, 18.043], [5.808, 7.251, 19.626], [4.05, 0.633, 21.502], [9.268, 5.942, 18.1], [0.446, 3.329, 19.246], [4.049, 9.667, 22.899], [0.549, 0.634, 21.503], [0.549, 4.414, 22.89], [7.619, 3.286, 19.229], [4.052, 8.413, 21.316], [5.852, 0.774, 17.876], [7.548, 4.413, 22.888], [7.617, 4.747, 17.746], [2.299, 0.317, 23.32], [0.341, 1.935, 17.724], [7.334, 9.866, 17.437], [7.689, 7.323, 17.722], [2.301, 7.003, 21.796], [9.296, 3.121, 23.263], [6.28, 6.228, 16.007], [9.285, 2.074, 19.734], [4.053, 3.424, 19.184], [2.194, 0.831, 17.824], [9.302, 8.373, 23.273], [7.525, 8.704, 19.194], [0.113, 4.512, 17.424], [0.731, 9.891, 17.356], [7.55, 5.888, 21.504], [9.299, 1.752, 21.791], [9.306, 6.913, 15.092], [9.301, 7.004, 21.798], [2.301, 5.562, 23.317], [2.299, 9.824, 19.348], [5.812, 4.492, 19.521], [9.361, 7.283, 19.67], [2.245, 1.982, 19.58], [2.301, 3.122, 23.255], [0.545, 3.161, 21.306], [9.301, 0.316, 23.324], [2.3, 1.75, 21.786], [7.549, 3.161, 21.302], [9.334, 4.608, 19.598], [9.299, 5.562, 23.318], [0.551, 5.886, 21.503], [0.422, 7.248, 17.516], [0.55, 8.412, 21.316], [9.243, 0.405, 17.326], [0.55, 9.668, 22.898], [5.8, 7.004, 21.796], [5.798, 3.119, 23.256], [0.503, 3.177, 15.896], [4.082, 5.308, 14.696], [2.253, 4.447, 19.099], [4.051, 5.886, 21.499], [2.3, 8.374, 23.27], [3.83, 2.975, 15.634], [8.613, 0.021, 11.673], [2.949, 6.285, 12.93], [6.632, 3.718, 14.73], [10.146, 4.398, 14.472], [4.341, 4.67, 17.484], [1.728, 6.17, 11.201], [2.026, 1.696, 15.915], [5.362, 8.812, 15.427], [3.81, 2.344, 13.631], [9.196, 1.942, 15.653], [5.866, 5.42, 14.414], [2.323, 7.29, 19.558], [7.453, 2.007, 14.895], [0.501, 8.448, 15.526], [5.982, 1.239, 15.748], [5.814, 1.978, 19.594], [5.7, 9.791, 19.326], [7.612, 1.861, 17.745], [7.442, 8.262, 15.603], [2.336, 5.825, 17.414], [7.826, 4.577, 11.994]]}, "notes_on_the_results": {"known_limit": "Where our DFT code holds a lanthanide's 4f shell in the core, it uses pslibrary's PAW files with an added f projector. That projector was set by agreement with VASP, so a repeat in VASP isn't wholly independent. "}, "run_times": ["melt and quench of 2 cells with the learned potential PET-MAD, 64 runs (166 atoms): 2,020 to 5,031 s each on 4 vCPUs (AMD EPYC, Intel Xeon).", "r²SCAN relaxation in our DFT code, 128 runs (166 atoms): 117 to 952 s each on 16 vCPUs (AMD EPYC, Intel Xeon).", "HSE06 single point in our DFT code, 4 runs (166 atoms): 514 to 1,185 s each on 16 vCPUs (AMD EPYC, Intel Xeon)."]}